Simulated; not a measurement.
{"formula": "Sc3RhCu2", "space_group": "P-3m1", "property": "plasma frequency and Fermi velocity", "method": {"name": "r²SCAN", "program": "The DFT code and BoltzTraP2 26.3.1", "known_error": "In our tests on 28 metals, its plasma frequencies missed the measured ones by 13% in the median and were mostly too high, most of all in the magnets Fe and FeSn, at 1.7 and 2.6 times the measured."}, "notes": ["BoltzTraP2 interpolated the bands from 6341 irreducible k-points. The sums over the Fermi surface are at 300 K, without spin–orbit coupling. The plasma frequency is Drude's, unscreened. All electrons are taken to have one mean free path λ, which isn't calculated. Correlations that make electrons heavier are left out."], "structure": {"cell": {"a": 4.565, "c": 11.193}, "sites": [["Sc", "2c", 0, 0, 0.2483], ["Sc", "2d", "1/3", "2/3", 0.0835], ["Sc", "2d", "1/3", "2/3", 0.5852], ["Rh", "2d", "1/3", "2/3", 0.834], ["Cu", "1a", 0, 0, 0], ["Cu", "1b", 0, 0, 0.5], ["Cu", "2d", "1/3", "2/3", 0.3341]], "relaxed_in": "r²SCAN", "starting_structure": "a calculated one from the Alexandria database"}, "values": {"plasma_frequency_eV": 4.61, "rms_fermi_velocity_1e5_m_per_s": 4.64, "resistivity_times_mean_free_path_1e-16_ohm_m2": 11.2, "lowest_plasma_frequency_eV": 4.34, "highest_plasma_frequency_eV": 4.73, "resistivity_times_mean_free_path_along_best_axis_1e-16_ohm_m2": 10.5, "resistivity_times_mean_free_path_along_worst_axis_1e-16_ohm_m2": 12.8}, "ground_state": {"method": "r²SCAN", "program": "dft", "energy_above_hull_meV_per_atom": 6, "magnetic_order": "none"}, "notes_on_the_results": {"notes": ["The plasma frequency is 4.73 eV in the ab plane and 4.34 along c, with a root mean square of 4.61. On their own k-mesh, these sums have 0.63 states per eV and atom at the Fermi level.", "The resistivity times λ is 10.5 × 10⁻¹⁶ Ω m² in the ab plane and 12.8 along c, with a harmonic mean of 11.2."]}, "run_times": {"this_property": ["r²SCAN single point with band energies (12 atoms, 243 k-points, bands at 54 k-points): 23 s on 4 vCPUs (AMD EPYC).", "r²SCAN single point with band energies, 18 runs (12 atoms, 243 k-points): from 10 s (bands at 119 k-points) to 37 s (bands at 846 k-points) on 16 vCPUs (AMD EPYC), summing to 8.3 min.", "BoltzTraP2, band interpolation and Boltzmann transport, 5 runs (12 atoms, 6 bands): from 5 s (54 irreducible k-points) to 35 s (2,234 irreducible k-points) on 4 vCPUs (AMD EPYC), summing to 62 s.", "BoltzTraP2, band interpolation and Boltzmann transport (12 atoms, 6 bands, 6,341 irreducible k-points): 3.5 min on 32 vCPUs (AMD EPYC).", "Together these used 4.2 vCPU-hours."]}}